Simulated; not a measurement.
{"formula": "Ho4NiGa12", "space_group": "Im-3m", "property": "relaxed structure and formation energy", "method": {"name": "r²SCAN", "program": "our DFT code", "known_error": "On compounds of trivalent lanthanides with 4f in the core in our tests, it missed measured volumes by 1.5% and five formation enthalpies by 0.1 eV per atom on average. Its competing phases and elements may have used one too. Put on one zero, their energies agreed within 0.13 meV per atom in nine of ten, but about one magnetic run in fifty ended in another state."}, "notes": ["A learned potential took the relaxation's first steps, and DFT finished it. No distortion of lower symmetry was looked for, except any that an order of spins or orbitals brings, so the crystal may be unstable against one.", "The hull is built from a list of measured and predicted phases of these elements, in the same method. Most of those were relaxed by a learned potential and then loosely by DFT, which in a few left the potential's cell as it was.", "The states at the Fermi level are averaged over about 0.1 eV.", "A label such as Ga1 counts that element's sites, in the structure's order.", "Our list of phases has no other structure of this formula, so none was compared.", "Ho is calculated as trivalent, with its 4f electrons held in the core, so their moment and levels are left out. Its PAW file is pslibrary's, regenerated with an added f projector that was set by agreement with VASP.", "Holding 4f in the core leaves false steps in formation energy from one lanthanide to the next. The energy above the hull mostly cancels these steps. A frozen 4f shell overstates the lanthanides' contraction. In our r²SCAN tests against measured cells, insulators' volumes were typically 2% too large with Pr or Nd and 1 to 2% too small with Dy to Tm, against 0.5% too large with Y, La or Lu."], "values": {"formation_energy_eV_per_atom": -0.602, "energy_above_hull_meV_per_atom": 4, "band_gap_eV": 0.0, "states_at_fermi_level_per_eV_per_atom": 0.17, "unenhanced_sommerfeld_coefficient_mJ_per_K2_per_mol_of_atoms": 0.4, "density_g_per_cm3": 8.48, "volume_Å3_per_atom": 17.9, "magnetic_order_without_4f_moments": "none", "dimensions_of_bonding": 3, "is_polar": false, "nearest_neighbours_Å": {"Ni–Ga": 2.44, "Ga–Ga": 2.78, "Ho–Ga": 3.0}, "neighbours": {"Ho": "12 Ga (6 at 3.00 and 6 at 3.01 Å) [cuboctahedron]", "Ni": "6 Ga at 2.44 Å [octahedron]", "Ga1": "8 Ga (4 at 2.78 and 4 at 3.00 Å) and 4 Ho at 3.00 Å [cuboctahedron]", "Ga2": "1 Ni at 2.44 Å, 4 Ga at 2.78 Å and 4 Ho at 3.01 Å"}, "shortest_distances_of_other_pairs_Å": {"Ho–Ni": 3.67}, "lowest_mixture_of_other_formulas": [{"formula": "Ho3NiGa10", "space_group": "Pmmm", "share_of_atoms": 0.824, "formation_energy_eV_per_atom": -0.575, "structure_is_by_analogy": true}, {"formula": "HoGa2", "space_group": "P6/mmm", "share_of_atoms": 0.176, "formation_energy_eV_per_atom": -0.751, "structure_is_from": "the Materials Project"}], "energy_above_that_mixture_meV_per_atom": 4}, "structure": {"cell": {"a": 8.475}, "sites": [["Ho", "8c", 0.25, 0.25, 0.25], ["Ni", "2a", 0, 0, 0], ["Ga", "12d", 0.25, 0, 0.5], ["Ga", "12e", 0.2878, 0, 0]], "relaxed_in": "r²SCAN", "before_relaxation": {"source": "a calculated one from the Materials Project", "space_group": "Im-3m", "cell": {"a": 8.472}, "sites": [["Ho", "8c", 0.25, 0.25, 0.25], ["Ni", "2a", 0, 0, 0], ["Ga", "12d", 0.25, 0, 0.5], ["Ga", "12e", 0.2877, 0, 0]]}}, "notes_on_the_results": {"notes": ["The formation energy is relative to hcp Ho (taken without spin, though weak 5d moments would lower it by about 20 meV per atom), ferromagnetic fcc Ni and α-Ga.", "The relaxed crystal is itself among the listed phases, one from the Materials Project, and the Materials Project or the COD lists a sample in its space group.", "No moments survive from a start with parallel spins.", "Its electrons could fill whole bands, but these overlap the next by at least 0.75 eV."]}, "run_times": {"relaxation_and_ground_state": ["The learned potential PET-OMat, first guess at the structure, which DFT may not use (17 atoms): 18 s on 4 vCPUs (Intel Xeon).", "Our DFT code, r²SCAN single point, 4 runs (17 atoms): from 10 s (5×5×5 k-mesh, light settings) to 20 s (7×7×7 k-mesh) on 4 vCPUs (AMD EPYC), summing to 63 s.", "Our DFT code, r²SCAN relaxation (17 atoms, 5×5×5 k-mesh, 5 steps): 10 s on 16 vCPUs (AMD EPYC).", "Our DFT code, r²SCAN single point with band energies (17 atoms, 6×6×6 k-mesh, bands at 47 k-points): 14 s on 16 vCPUs (AMD EPYC).", "Together these used 12 vCPU-minutes."]}}